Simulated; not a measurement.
{"series": "Capture at the levels of As_Ga–v_Ga in zinc-blende GaAs", "what_changes": "the charge", "about": "These values are gathered from the members' own records, and the series may have further members that aren't given here. A pair of members is compared in the methods that have both. The methods disagree on it if two put it in opposite orders, each by more than any stated margin, and it's otherwise too close to tell if one is within that margin. Signs are counted likewise. A percentage is null where the mean size is within the margin. Agreement between methods doesn't show that they're right.", "quantities": [{"quantity": "the level above the valence band, in eV", "methods_and_checks": ["DFT, in supercells of 120 to 224 sites, with the screened hybrid HSE06, r²SCAN with 1/ε∞ of exact exchange (DD-r²SCAN), the middle-range hybrid HISS and plain r²SCAN. Each has its own band edges and its own curves, along the line between the two charges' minima. A small v is a vacancy. HSE06's levels passed their lab check, missing 55 measured ones, mostly in Si, Ge and GaN, by 0.13 eV on average (10% of the gap), while HISS's and r²SCAN's failed it. HSE06's differences within a host missed by 0.14 eV, nearly their own mean size, its only three in oxides were about 0.4 eV too shallow, and no gate oxide or silicon nitride was checked."], "members": [{"member": "(+1/0)", "note": "Its own record has further notes. The search for starts, in HSE06 or r²SCAN, met a state well under its own lowest As_Ga–v_Ga(+1), at this charge or another, in which the host had rearranged further or another defect had formed. That state wasn't taken as a start.", "HSE06": 0.11, "r²SCAN": 0.01}, {"member": "(0/-1)", "HSE06": 0.31, "DD-r²SCAN": 0.34, "HISS": 0.5, "r²SCAN": 0.2}, {"member": "(-1/-2)", "HSE06": 1.25, "DD-r²SCAN": 1.17, "HISS": 1.46, "r²SCAN": 0.94}]}, {"quantity": "the mean of the two charges' relaxation energies, in eV", "methods_and_checks": ["DFT, in supercells of 120 to 224 sites, with the screened hybrid HSE06, r²SCAN with 1/ε∞ of exact exchange (DD-r²SCAN), the middle-range hybrid HISS and plain r²SCAN. Each has its own band edges and its own curves, along the line between the two charges' minima. A small v is a vacancy. These missed their lab check: 20 in HSE06, mostly in GaN, were too large by 0.17 eV on average (53% of their mean), as an offset and not a factor, though changes within a host were good to 28%."], "members": [{"member": "(+1/0)", "note": "Its own record has further notes. HSE06's and DD-r²SCAN's rest on an extended curve."}, {"member": "(0/-1)", "note": "HSE06's and DD-r²SCAN's rest on an extended curve."}, {"member": "(-1/-2)"}]}, {"quantity": "the classical barrier to capturing an electron, in eV, where the level is in the gap and the curves give one under 2.5", "methods_and_checks": ["DFT, in supercells of 120 to 224 sites, with the screened hybrid HSE06, r²SCAN with 1/ε∞ of exact exchange (DD-r²SCAN), the middle-range hybrid HISS and plain r²SCAN. Each has its own band edges and its own curves, along the line between the two charges' minima. A small v is a vacancy. These missed their lab check: half of 16 in HSE06 were 0.12 to 2.3 eV where the measured activation energy is under 0.09, so a high one doesn't show that the real capture is slow."], "members": [{"member": "(+1/0)", "note": "Its own record has further notes. HSE06's is 1.8 to over 2.5, by where the extension begins. HISS's and r²SCAN's rest on an extended curve. In HSE06 the range of the electron's barrier includes an extension from a point at which two orbitals seem to mix, which tends to be too high."}, {"member": "(0/-1)", "note": "HSE06's, DD-r²SCAN's, HISS's and r²SCAN's rest on an extended curve."}, {"member": "(-1/-2)", "HSE06": 0.0, "DD-r²SCAN": 0.0, "HISS": 0.01, "r²SCAN": 0.03}]}, {"quantity": "the classical barrier to capturing a hole, in eV, where the level is in the gap and the curves give one under 2.5", "methods_and_checks": ["DFT, in supercells of 120 to 224 sites, with the screened hybrid HSE06, r²SCAN with 1/ε∞ of exact exchange (DD-r²SCAN), the middle-range hybrid HISS and plain r²SCAN. Each has its own band edges and its own curves, along the line between the two charges' minima. A small v is a vacancy. These missed their lab check: half of 16 in HSE06 were 0.12 to 2.3 eV where the measured activation energy is under 0.09, so a high one doesn't show that the real capture is slow."], "members": [{"member": "(+1/0)", "note": "Its own record has further notes. HSE06's, DD-r²SCAN's and HISS's rest on an extended curve.", "HSE06": 0.0, "DD-r²SCAN": 0.0, "HISS": 0.01, "r²SCAN": 0.02}, {"member": "(0/-1)", "note": "HSE06's, DD-r²SCAN's and r²SCAN's rest on an extended curve.", "HSE06": 0.09, "r²SCAN": 0.07}, {"member": "(-1/-2)", "note": "HSE06's and DD-r²SCAN's rest on an extended curve."}]}]}